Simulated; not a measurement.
{"property": "XPS core-level shifts at a defect", "host": "bixbyite Y₂O₃", "formula": "Y2O3", "space_group": "Ia-3", "defect": "Ge on a site of Y", "symbol": "Ge_Y(+1)", "charge": 1, "series": ["Core-level shifts of the host's atoms around a guest on a site of Y in bixbyite Y₂O₃"], "method": "Every value is calculated by DFT, and not measured, in the plane-wave PAW program VASP 6.6.1. The cell has 160 sites, on a lattice from r²SCAN in our DFT code, with one mean-value k-point, a cutoff of 410 eV, a finer grid for the density than usual and the PAW files Ge_d_GW, O and Y_sv. The start is the lowest state of this charge in an earlier search of many sites, shapes and spins, in r²SCAN and HSE06. Its relaxation is in the meta-GGA r²SCAN, as a closed shell. That state's bonds, charges and core levels are used to choose at most three atoms, within 5.5 Å of the defect. On that structure, r²SCAN, the screened hybrid HSE06 and the GGA PBEsol give each one's binding energy as the difference of two total energies (ΔSCF), without and with a whole core hole. Its electron leaves the cell, the valence electrons relax, and the atoms and the other core electrons are held. The hole has no spin, and there is no spin–orbit coupling. Such an energy holds a constant of the PAW file, so only its shift is given, from a reference in the same supercell. Our own code aligns each cell with the perfect one by its far atoms' core levels, and takes out the potential of a charged defect's images, as Kumagai and Oba's point charges (Phys. Rev. B 89, 195205) in the crystal's calculated static permittivity. Bader charges are from critic2, with the smooth valence density summed in the whole density's basins, so they can differ from all-electron ones. The warm-ups start from neutral atoms' density, which in a charged cell draws a harmless warning from VASP's mixer (BRMIX).", "definitions": "A positive shift is to a higher binding energy. It's that between two peaks of one sample, with one Fermi level, in the limit of few defects. A defect that moves the Fermi level also moves all the peaks together, which isn't counted. A charged defect's own potential is counted, with no screening by free carriers or by a nearby defect of the other sign. The initial-state part is from the Kohn–Sham core level in the ground state, and the screening part is the rest, which is negative where the electrons screen the hole better than at the reference. The final state is the one that an SCF with a closed shell reached, and there are no satellites, widths or intensities. Few atoms lie beside a dilute defect, so a shift doesn't show that its peak could be seen. A small v is a vacancy.", "lab_check": "This method missed its lab check, whose mark was a mean miss of 25%. On 36 shifts of a host's atom with one or two known bonds changed, r²SCAN's mean miss was 0.63 eV, or 56% of the measured shifts' mean size (59% in HSE06 and 52% in PBEsol). Of the 34 that were measured at 0.3 eV or more, it gave 33 the right sign and 1 almost no shift, but it gave the smaller shift of Si–H in silicon the wrong sign. All are lines of O, C, Si, Ge or As, so no metal's line was checked, and none was measured at a lone defect in a bulk crystal. They are of the same bond at a surface, at an interface or in a film, where its strain, screening and charge differ. Our shift was too large in 13 of the 14 where our defect was charged (mostly O–H), and too small in 15 of the 22 where it was neutral. On 6 shifts between two forms of a guest, mostly in heavily doped or implanted samples, r²SCAN's mean miss was 2.55 eV (89%), with every sign right. Most of that miss is from two shifts in SiO₂ between forms of opposite charge, which it made about 2.5 times too large.", "known_error": "In our tests in r²SCAN, a cell about twice as large moved 35 shifts at 16 charged defects by a mean 0.02 eV (1.5% of their mean size) and at most 0.08, and 12 shifts at 6 neutral ones by a mean 0.04 eV (6%) and at most 0.15, at a deep defect in silicon. A cutoff of 600 eV with harder PAW files for the light elements moved 20 shifts by a mean 0.01 eV (0.7%). Like atoms' core levels in the perfect cells differ by up to 0.04 eV, and mostly by under 0.01, so a shift of under 0.1 eV means little. Searching 61 defects again, with three times the random moves, found a lower state at 7 of their 183 stable charges (4%).", "notes": ["Ge's own line isn't given, as this defect is the reference for Ge's other forms in this crystal."], "lines": [{"line": "O 1s", "atom": "O4", "which": "the O whose bonds the defect changes most, or one of several such, which is on or near a site of its own, 1.8 Å from the nearest part of the defect", "neighbours_in_r²SCAN": "1 Ge at 1.82 Å and 3 Y at 2.50 to 2.55 Å", "Bader_charge_in_r²SCAN_e": -1.38, "against": "the line of O in the perfect crystal", "shift_eV": {"r²SCAN": 1.22, "HSE06": 1.26, "PBEsol": 1.12}, "agreement_between_methods": "The three methods agree on the sign. They span 0.14 eV, or 12% of their mean size.", "parts_in_r²SCAN_eV": {"initial_state": 1.26, "screening": -0.04}, "alignment_and_images_included_in_r²SCAN_eV": 0.21, "reference_sites_in_r²SCAN": [{"neighbours": "4 Y at 2.25 to 2.33 Å", "Bader_charge_e": -1.47}]}, {"line": "Y 3d", "atom": "Y19", "which": "of the Y at and around the defect, the one with the largest initial-state shift, which is on or near a site of its own, 4.0 Å from the nearest part of the defect", "neighbours_in_r²SCAN": "6 O at 2.21 to 2.54 Å", "Bader_charge_in_r²SCAN_e": 2.2, "against": "the line of Y on the same kind of site in the perfect crystal", "shift_eV": {"r²SCAN": 0.56, "HSE06": 0.59, "PBEsol": 0.53}, "shift_from_the_mean_line_of_all_its_sites_eV": {"r²SCAN": 0.54, "HSE06": 0.56, "PBEsol": 0.51}, "agreement_between_methods": "The three methods agree on the sign. They span 0.06 eV, or 11% of their mean size.", "parts_in_r²SCAN_eV": {"initial_state": 0.59, "screening": -0.03}, "alignment_and_images_included_in_r²SCAN_eV": 0.2, "reference_sites_in_r²SCAN": [{"share": 0.25, "neighbours": "6 O at 2.28 Å", "Bader_charge_e": 2.21, "shift_from_the_mean_eV": 0.08}, {"is_this_atom's": true, "share": 0.75, "neighbours": "6 O at 2.25 to 2.33 Å", "Bader_charge_e": 2.2, "shift_from_the_mean_eV": -0.03}]}, {"line": "O 1s", "atom": "O7", "which": "of the O at and around the defect, the one with the largest negative initial-state shift, which is on or near a site of its own, 2.8 Å from the nearest part of the defect", "neighbours_in_r²SCAN": "3 Y at 2.16 to 2.18 Å and 1 Ge at 2.79 Å", "Bader_charge_in_r²SCAN_e": -1.43, "against": "the line of O in the perfect crystal", "shift_eV": {"r²SCAN": -0.24, "HSE06": -0.26, "PBEsol": -0.23}, "agreement_between_methods": "The three methods agree on the sign. They span 0.03 eV, or 12% of their mean size.", "parts_in_r²SCAN_eV": {"initial_state": -0.2, "screening": -0.04}, "alignment_and_images_included_in_r²SCAN_eV": 0.2, "reference_sites_in_r²SCAN": [{"neighbours": "4 Y at 2.25 to 2.33 Å", "Bader_charge_e": -1.47}]}], "structure_in_r²SCAN": {"shape": "One Ge lies on a 6-fold site of Y, with 4 O at 1.82 Å. The site of Y that holds Ge is of kind 2 of 2, which has 6 O at 2.25 to 2.33 Å in the perfect crystal.", "largest_force_eV_per_Å": 0.03, "triplet_above_the_closed_shell_at_this_structure_and_k_point_eV": 4.37, "nearest_and_most_shifted_atoms": {"columns": "atom, x, y and z (Å from the defect's middle), Bader charge (e), and initial-state shift (eV; O 1s and Y 3d) from its own site in the perfect crystal, or for one of the defect's own atoms from its reference", "rows": ["Ge1 0.000 0.000 0.000 +2.39 –", "O2 1.175 -0.949 1.020 -1.41 +1.23", "O3 1.175 0.950 -1.020 -1.41 +1.23", "O4 -0.816 1.106 1.199 -1.38 +1.26", "O5 -0.816 -1.106 -1.199 -1.38 +1.26", "O6 -1.660 1.688 -1.466 -1.43 -0.19", "O7 -1.661 -1.689 1.466 -1.43 -0.20", "Y8 0.032 -2.335 2.677 +2.20 +0.12", "Y9 0.032 2.335 -2.677 +2.20 +0.12", "Y10 -2.567 -0.074 2.626 +2.21 +0.37", "Y11 -2.566 0.074 -2.627 +2.21 +0.37", "Y12 -2.565 2.632 0.259 +2.20 +0.23", "Y13 -2.565 -2.632 -0.259 +2.20 +0.23", "Y14 2.714 -0.030 -2.666 +2.22 +0.39", "Y15 2.714 0.030 2.666 +2.22 +0.39", "Y16 2.719 -2.669 0.330 +2.21 +0.40", "Y17 2.719 2.669 -0.330 +2.21 +0.40", "Y18 0.119 2.982 2.630 +2.20 +0.59", "Y19 0.119 -2.982 -2.630 +2.20 +0.59"]}, "primitive_cell_Å": ["5.3045 5.3045 5.3045", "5.3045 -5.3045 -5.3045", "-5.3045 5.3045 -5.3045"], "supercell_matrix": [[-1, 1, 0], [0, -1, 1], [1, 2, 1]], "nearest_image_Å": 15}, "run_times": ["r²SCAN relaxation in VASP, with core levels and a triplet's single point (160 atoms): 1,400 s on 16 vCPUs (AMD EPYC).", "r²SCAN relaxation of the perfect cell in VASP, with core levels (160 atoms): 748 s on 16 vCPUs (AMD EPYC).", "r²SCAN single point in VASP, and its Bader charges in critic2, 2 runs (160 atoms): 571 to 1,003 s each on 16 vCPUs (AMD EPYC).", "r²SCAN single points without a core hole and with each, in VASP, from a semilocal warm-up, 3 runs (160 atoms): 994 to 2,687 s each on 16 vCPUs (AMD EPYC, Intel Xeon).", "HSE06 single point without a core hole, in VASP, from a semilocal warm-up, 2 runs (160 atoms): 4,064 to 5,679 s each on 16 vCPUs (AMD EPYC, Intel Xeon).", "HSE06 single point with a core hole, in VASP, from a semilocal warm-up, 6 runs (160 atoms): 2,953 to 4,831 s each on 16 vCPUs (AMD EPYC, Intel Xeon).", "PBEsol single points without a core hole and with each, in VASP, from a semilocal warm-up, 3 runs (160 atoms): 345 to 2,184 s each on 16 vCPUs (AMD EPYC).", "PBEsol single point without a core hole, in VASP, from a semilocal warm-up (160 atoms): 372 s on 16 vCPUs (AMD EPYC)."]}